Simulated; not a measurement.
{"material": "Al(001) on MgB₂(10−11) (aluminium diboride structure)", "family": "metal films on borides", "design": {"metal": "Al(001)", "substrate": "MgB2(10-11)"}, "interface": "Al(001) on MgB₂(10−11) (aluminium diboride structure)", "metal_structure": "fcc", "model": "A clean film on a clean face, at 0 K. It is strained to a common cell with at least six of its atoms to a layer, and never to a smaller one or a multiple of that, even where the two lattices match, so it usually meets the face at many different sites. The work of adhesion is the work to part them, or twice the metal's surface energy if that is less. The contact angle follows from it by the Young–Dupré equation.", "method": "r²SCAN+rVV10 with PAW at 450 eV, in the DFT code. The learned potential PET-MAD searched for the face's reconstruction and the film's placing, and DFT relaxed the lowest that it found, with the ceramic's lower half held and the film's outer layers rigid. There is no dipole correction. Each material's crystal and surface energy, and an insulator's band edges, were calculated once beforehand, and aren't among this design's timed runs.", "check_against_measurements": {"summary": "The work of adhesion was compared with published wetting, mostly read at second hand (Samsonov 1973, Passerone 2006 and 2007, and others). Nearly all is of liquid drops, whose works were divided by 0.78, the median ratio of the liquids' measured tensions to the calculated surface energies. On 18 pairs, changes were 1.21 J/m² off, against 1.36 for predicting none. All 18 were calculated to wet fully, though 13 were measured at over 90°, perhaps on oxidised faces. Each value is then twice the metal's surface energy, whatever the substrate. With one disputed pair, Cu on TiB₂, the method is no better than predicting no change. The height is unchecked. Those pairs are all on TiB₂, ZrB₂ and HfB₂, so the other borides are unchecked, as are films of Sb, Bi and compounds.", "properties": {"work of adhesion": {"bar": "missed, with an error in a change of 1.21 J/m² where at most 0.45 was allowed, and 55% of signs right where 80% were needed", "least_change_taken_as_resolved": "1.3 J/m²"}}}, "known_limit": "The work to part is the strained film's, while the metal's surface energy is the unstrained one. The contact angle, the cap on the work of adhesion and any interface energy therefore mix the two, and may be biased where the strain changes the film's area by over 5%, as it does in this cell. The size of that bias wasn't calculated.", "caution": "Some of these results are doubtful; see the notes after them.", "work_of_adhesion_J_per_m2": 2.39, "work_to_part_J_per_m2": 2.4, "work_to_part_before_sides_relax_J_per_m2": 3.42, "work_to_part_by_PET_MAD_J_per_m2": 2.19, "given_back_as_sides_relax_J_per_m2": {"film": 0.35, "ceramic": 0.67}, "contact_angle_degrees": 0, "metal_surface_energy_J_per_m2": 1.2, "ceramic_surface_energy_mean_of_both_faces_J_per_m2": 2.13, "first_layer_above_highest_ceramic_atom_angstrom": 1.64, "first_layer_to_nearest_ceramic_atom": {"Al–B": {"least_angstrom": 2.1, "mean_angstrom": 2.25, "film_atoms": 8, "film_atoms_near_the_least": 8, "near_means_within_angstrom": 0.35}, "Al–Mg": {"least_angstrom": 2.82, "mean_angstrom": 2.96, "film_atoms": 8, "film_atoms_near_the_least": 8, "near_means_within_angstrom": 0.35}}, "in_the_top_angstrom_of_a_cell_of_the_bare_face": "2 B and 1 Mg", "area_angstrom2": 67.4, "film_principal_strains": [0.057, 0.0022], "angle_as_laid_between_film_shortest_in_plane_bond_and_face_shortest_repeat_degrees": 22.3, "k_mesh": [4, 3, 1], "crystals": ["MgB₂ is indexed in P6/mmm, with a = 3.067 Å, c = 3.504 Å, as DFT relaxed it. It started from the Crystallography Open Database's entry 1000026, which PET-MAD relaxed first."], "structure_relaxed_by_PET_MAD": {"cell_angstrom": [[2.636, -5.793, 0.0], [10.324, 2.896, 0.0], [0.0, 0.0, 25.757]], "elements": ["B", "B", "B", "B", "B", "Mg", "Mg", "Mg", "Mg", "Mg", "B", "B", "B", "B", "B", "B", "B", "B", "B", "B", "Mg", "Mg", "Mg", "Mg", "Mg", "B", "B", "B", "B", "B", "B", "B", "B", "B", "B", "Mg", "Mg", "Mg", "Mg", "Mg", "B", "B", "B", "B", "B", "B", "B", "B", "B", "B", "Mg", "Mg", "Mg", "Mg", "Mg", "B", "B", "B", "B", "B", "Al", "Al", "Al", "Al", "Al", "Al", "Al", "Al", "Al", "Al", "Al", "Al", "Al", "Al", "Al", "Al", "Al", "Al", "Al", "Al", "Al", "Al", "Al", "Al", "Al", "Al", "Al", "Al", "Al", "Al", "Al", "Al"], "positions_angstrom": [[5.575, -0.322, 5.5], [0.918, -0.322, 5.5], [9.221, -3.219, 5.5], [4.564, -3.219, 5.5], [10.231, -0.322, 5.5], [7.834, -1.11, 5.688], [3.178, -1.11, 5.688], [8.845, 1.786, 5.688], [6.824, -4.006, 5.688], [2.168, -4.006, 5.688], [5.481, -1.913, 5.85], [11.148, 0.983, 5.85], [6.492, 0.983, 5.85], [4.471, -4.81, 5.85], [10.138, -1.913, 5.85], [6.451, -2.251, 7.472], [1.794, -2.251, 7.472], [7.461, 0.645, 7.472], [2.804, 0.645, 7.472], [11.107, -2.251, 7.472], [5.076, -0.146, 7.854], [0.419, -0.146, 7.854], [8.722, -3.043, 7.854], [4.065, -3.043, 7.854], [9.732, -0.146, 7.854], [7.38, -0.95, 8.158], [2.723, -0.95, 8.158], [8.39, 1.946, 8.158], [6.37, -3.846, 8.158], [12.037, -0.95, 8.158], [8.394, -1.299, 9.595], [3.736, -1.301, 9.585], [9.403, 1.587, 9.593], [7.392, -4.204, 9.586], [2.728, -4.2, 9.583], [6.07, -2.119, 9.916], [1.403, -2.119, 9.931], [7.076, 0.784, 9.92], [5.059, -5.015, 9.912], [10.714, -2.11, 9.932], [4.746, -0.044, 10.272], [0.086, -0.04, 10.279], [8.392, -2.921, 10.287], [3.74, -2.918, 10.277], [9.399, -0.033, 10.31], [5.736, -0.39, 11.713], [1.088, -0.383, 11.696], [9.38, -3.278, 11.72], [4.751, -3.28, 11.682], [10.362, -0.37, 11.789], [8.051, -1.191, 12.001], [3.429, -1.187, 12.013], [9.069, 1.73, 12.004], [7.053, -4.097, 11.984], [2.417, -4.096, 11.957], [5.702, -1.994, 12.456], [1.019, -1.975, 12.489], [6.67, 0.899, 12.354], [4.697, -4.892, 12.328], [10.331, -1.991, 12.486], [8.243, -6.036, 13.969], [4.682, -3.435, 13.907], [4.924, -8.35, 14.346], [12.528, -5.972, 14.041], [9.393, -3.538, 13.976], [9.677, -8.201, 14.481], [14.102, -3.136, 13.941], [14.224, -8.004, 14.447], [7.775, -8.48, 16.419], [5.461, -6.624, 16.273], [3.251, -4.828, 16.338], [11.978, -8.104, 16.351], [9.704, -6.281, 16.318], [7.416, -4.592, 16.165], [13.838, -5.982, 16.453], [11.594, -4.257, 16.154], [7.597, -6.464, 18.262], [5.318, -4.654, 18.262], [5.675, -8.636, 18.262], [11.798, -6.102, 18.262], [9.519, -4.292, 18.262], [9.876, -8.274, 18.262], [13.72, -3.93, 18.262], [14.077, -7.912, 18.262], [7.776, -8.456, 20.257], [5.497, -6.645, 20.257], [3.218, -4.835, 20.257], [11.976, -8.093, 20.257], [9.698, -6.283, 20.257], [7.419, -4.473, 20.257], [13.898, -5.921, 20.257], [11.62, -4.111, 20.257]]}, "structure_relaxed_by_DFT": {"cell_angstrom": [[2.636, -5.793, 0.0], [10.324, 2.896, 0.0], [0.0, 0.0, 25.757]], "elements": ["B", "B", "B", "B", "B", "Mg", "Mg", "Mg", "Mg", "Mg", "B", "B", "B", "B", "B", "B", "B", "B", "B", "B", "Mg", "Mg", "Mg", "Mg", "Mg", "B", "B", "B", "B", "B", "B", "B", "B", "B", "B", "Mg", "Mg", "Mg", "Mg", "Mg", "B", "B", "B", "B", "B", "B", "B", "B", "B", "B", "Mg", "Mg", "Mg", "Mg", "Mg", "B", "B", "B", "B", "B", "Al", "Al", "Al", "Al", "Al", "Al", "Al", "Al", "Al", "Al", "Al", "Al", "Al", "Al", "Al", "Al", "Al", "Al", "Al", "Al", "Al", "Al", "Al", "Al", "Al", "Al", "Al", "Al", "Al", "Al", "Al", "Al"], "positions_angstrom": [[5.575, -0.322, 5.5], [0.918, -0.322, 5.5], [9.221, -3.219, 5.5], [4.564, -3.219, 5.5], [10.231, -0.322, 5.5], [7.834, -1.11, 5.688], [3.178, -1.11, 5.688], [8.845, 1.786, 5.688], [6.824, -4.006, 5.688], [2.168, -4.006, 5.688], [5.481, -1.913, 5.85], [11.148, 0.983, 5.85], [6.492, 0.983, 5.85], [4.471, -4.81, 5.85], [10.138, -1.913, 5.85], [6.451, -2.251, 7.472], [1.794, -2.251, 7.472], [7.461, 0.645, 7.472], [2.804, 0.645, 7.472], [11.107, -2.251, 7.472], [5.076, -0.146, 7.854], [0.419, -0.146, 7.854], [8.722, -3.043, 7.854], [4.065, -3.043, 7.854], [9.732, -0.146, 7.854], [7.38, -0.95, 8.158], [2.723, -0.95, 8.158], [8.39, 1.946, 8.158], [6.37, -3.846, 8.158], [12.037, -0.95, 8.158], [8.402, -1.306, 9.616], [3.746, -1.308, 9.602], [9.404, 1.584, 9.619], [7.4, -4.21, 9.613], [2.737, -4.207, 9.607], [6.068, -2.123, 9.943], [1.403, -2.123, 9.953], [7.077, 0.776, 9.94], [5.063, -5.024, 9.928], [10.712, -2.114, 9.957], [4.739, -0.047, 10.286], [0.071, -0.042, 10.29], [8.382, -2.925, 10.3], [3.731, -2.922, 10.29], [9.387, -0.031, 10.319], [5.731, -0.393, 11.741], [1.082, -0.39, 11.713], [9.373, -3.281, 11.747], [4.745, -3.289, 11.708], [10.364, -0.379, 11.81], [8.05, -1.196, 12.032], [3.429, -1.196, 12.043], [9.066, 1.723, 12.04], [7.047, -4.104, 12.029], [2.416, -4.103, 11.994], [5.714, -2.008, 12.495], [1.021, -1.988, 12.51], [6.665, 0.89, 12.397], [4.702, -4.911, 12.349], [10.327, -1.999, 12.522], [8.226, -6.024, 14.005], [4.707, -3.485, 13.926], [4.931, -8.357, 14.352], [12.492, -5.959, 14.072], [9.406, -3.553, 14.004], [9.676, -8.177, 14.49], [14.085, -3.147, 13.957], [14.223, -7.994, 14.459], [7.78, -8.443, 16.419], [5.47, -6.6, 16.273], [3.27, -4.802, 16.347], [11.983, -8.056, 16.358], [9.706, -6.248, 16.344], [7.419, -4.527, 16.234], [13.858, -5.96, 16.465], [11.599, -4.201, 16.238], [7.627, -6.446, 18.273], [5.348, -4.636, 18.273], [5.705, -8.618, 18.273], [11.828, -6.084, 18.273], [9.549, -4.274, 18.273], [9.906, -8.256, 18.273], [13.75, -3.912, 18.273], [14.106, -7.894, 18.273], [7.805, -8.438, 20.268], [5.526, -6.627, 20.268], [3.247, -4.817, 20.268], [12.006, -8.075, 20.268], [9.727, -6.265, 20.268], [7.448, -4.455, 20.268], [13.928, -5.903, 20.268], [11.649, -4.093, 20.268]]}, "work_of_adhesion_is_capped": "The calculated work to part is larger than the metal's own work of cohesion, so the work of adhesion is the latter. The work to part is the interface's, and a margin of under about 0.1 J/m² doesn't settle which would break first.", "notes_on_the_results": {"warnings": ["The first layer's atoms have moved sideways against one another by 0.6 Å in rms, so that layer has turned or rearranged under the rest of the film, and the results are for that structure. In PET-MAD this placing takes 2.19 J/m² to part, against a median of 2.14 for all 16.", "The ceramic's top, from which the height is taken, is at its highest B, and 0.25 Å above the bare face's. Of the atoms in its outer 1 Å, 4 of 10 B have risen by 0.12 to 0.25 Å, 5 of 10 B have sunk by 0.12 to 0.22 Å and 1 of 5 Mg has sunk by 0.12 Å. The rest have kept their heights within 0.1 Å."]}, "run_times": ["search of a film's placings with PET-MAD (92 atoms): 75 s on 16 vCPUs (AMD EPYC).", "r²SCAN+rVV10 relaxation of a slab, 5 runs (32 to 92 atoms): 38 to 229 s each on 16 vCPUs (AMD EPYC, Intel Xeon)."]}